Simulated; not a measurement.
{"formula": "HfRh", "space_group": "Pm-3m", "property": "the elastic constants, and the bulk, shear and Young's moduli, in HSE06", "method": {"name": "small strains in HSE06, starting from the crystal as relaxed in HSE06", "program": "dft", "run_in": "HSE06", "as_run": ["There are no reliable elastic constants in HSE06. By its stresses some strain costs next to nothing, or lowers the energy. That shows little in a magnet with next to no gap, since in our tests this calculation made 3 of 14 such crystals seem unstable, bcc Fe and fcc Ni among them."], "in_general": "The crystal is relaxed in HSE06, with D3 dispersion if its ground state is in HSE06+D3 or has layers, chains or molecules, and strained slightly along each independent direction, in its magnetic order. Each cell's atoms are relaxed on a coarse k-mesh, and r²SCAN's change of stress on a fine one corrects for that, except in magnetic, correlated or nearly gapless insulators. The moduli are Hill's means at 0 K. The DFT code relaxes the crystal and each strained cell's atoms, and gives the stresses. Our own scripts combine them and fit the constants."}, "caution": "Some of these results are doubtful; see the notes after them.", "values": {"bulk_modulus_in_HSE06_in_GPa": null, "shear_modulus_in_HSE06_in_GPa": null, "Young's_modulus_in_HSE06_in_GPa": null}, "structure": {"cell": {"a": 3.256}, "sites": [["Hf", "1a", 0, 0, 0], ["Rh", "1b", 0.5, 0.5, 0.5]], "relaxed_in": "HSE06", "starting_structure": "a measured one from the Crystallography Open Database"}, "notes_on_the_results": {"notes": ["There are no reliable elastic constants in HSE06. By its stresses some strain costs next to nothing, or lowers the energy. That shows little in a magnet with next to no gap, since in our tests this calculation made 3 of 14 such crystals seem unstable, bcc Fe and fcc Ni among them.", "A linear fit to the stresses all the same gives, in GPa, C₁₁ = 147, C₁₂ = 205, C₄₄ = 55.8 (atoms relaxed under strains of about 2%). By those the crystal would be mechanically unstable. These numbers may be far off, and don't count as results."]}, "run_times": {"this_calculation": ["r²SCAN relaxation in a fixed cell for the elastic constants, 6 runs (2 atoms, 25×25×25 k-mesh, spin-polarised, 1 step): 8 s to 2.7 min each on 16 vCPUs, summing to 5.2 min.", "HSE06 relaxation in a fixed cell for the elastic constants, 6 runs (2 atoms, 1,372 k-points, spin-polarised, 1 step): 88 s to 4.5 min each on 16 vCPUs, summing to 18 min.", "r²SCAN single point for the elastic constants, 11 runs (2 atoms): from 5 s (1,372 k-points, spin-polarised) to 54 s (25×25×25 k-mesh, spin-polarised) on 4 vCPUs, summing to 5.1 min.", "r²SCAN single point for the elastic constants, 2 runs (2 atoms, 25×25×25 k-mesh, spin-polarised): 35 to 38 s each on 16 vCPUs (AMD EPYC).", "HSE06 single point for the elastic constants, 2 runs (2 atoms, 2,048 k-points): 90 s and 10 min (spin-polarised) on 16 vCPUs.", "Together these used 10 vCPU-hours."]}}